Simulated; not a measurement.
{"formula": "InNp2Cl8", "space_group": "C2/m", "property": "magnetic ground state among collinear orders", "method": {"name": "r²SCAN+rVV10", "program": "dft", "known_error": "On compounds of Ce, Yb and the actinides in our tests, it told rightly whether a magnet has a net moment or is an antiferromagnet in 29 of 41, and gave moments to 30 of 43 that have no magnetic order."}, "notes": ["The moments are spins alone, and a site's is that within a sphere whose radius is about 0.4 of its atom's shortest bond.", "The values with spin–orbit coupling rest on a further run, with no atom moved and the spins started along c. All the others leave it out. A small change in an actinide's spin doesn't show that the coupling matters little.", "The polarisation is averaged over about 0.1 eV.", "A partly filled 5f shell has several states in r²SCAN, and a calculation can end in one that is up to 0.1 eV per atom above the lowest, with another gap and another ranking of the magnetic orders.", "The moments on neptunium are the spins alone, without the orbital moment, which opposes the spin and is usually as large or larger. The real moments on neptunium, and their order, may be quite different, or they may vanish.", "r²SCAN+rVV10 can give a metal moments that are too large, or that the real one lacks, and can choose the wrong order."], "caution": "Some of these results are doubtful; see the notes after them.", "structure": {"cell": {"a": 8.46, "b": 12.484, "c": 5.366, "beta": 102.3}, "sites": [["In", "2a", 0, 0, 0], ["Np", "4h", 0, 0.3194, 0.5], ["Cl", "4g", 0, 0.251, 0], ["Cl", "4i", 0.3935, 0, 0.2079], ["Cl", "8j", 0.1936, 0.1344, 0.5812]], "relaxed_in": "r²SCAN+rVV10", "starting_structure": "a calculated one from the Alexandria database"}, "values": {"magnetic_order": "ferromagnetic", "kind_of_order_is_decided_in_this_method": true, "net_moment_μB_per_formula_unit": 7.0, "magnetisation_T": 0.29, "site_moments_μB": {"Np": 3.35}, "spin_polarisation_at_fermi_level_percent": 100, "whole_band_gap_of_the_insulating_spin_eV": 2.81, "with_spin_orbit": {"sizes_of_spin_moments_μB": {"Np": 3.2}, "net_spin_moment_μB_per_formula_unit": 6.74}, "without_it_on_the_same_k_points": {"sizes_of_spin_moments_μB": {"Np": 3.35}, "net_spin_moment_μB_per_formula_unit": 7.0}, "list_of_orders": [{"order": "parallel spins", "energy_meV_per_magnetic_atom": 0}, {"order": "spins opposed in all of the Np–Np pairs at 4.51 Å, none at 4.57 Å and none at 5.37 Å", "energy_meV_per_magnetic_atom": 4.5}, {"order": "spins opposed in none of the Np–Np pairs at 4.51 Å, none at 4.57 Å and all at 5.37 Å", "energy_meV_per_magnetic_atom": 5.9}, {"order": "spins opposed in all of the Np–Np pairs at 4.51 Å, none at 4.57 Å and all at 5.37 Å", "energy_meV_per_magnetic_atom": 7.8}]}, "ground_state": {"method": "r²SCAN+rVV10", "program": "dft", "energy_above_hull_meV_per_atom": 94}, "notes_on_the_results": {"notes": ["By their coarse meshes of k-points, the list's energies can be several meV off.", "The pairs that Cl bridges at over 140° are Np–Cl–Np at 5.37 Å (145°).", "This is the lowest state found from 13 collinear starts. The list's distances and energies, per Np, are from rougher runs with fewer k-points, on the structure relaxed from parallel spins. With the full k-points, and relaxed only where that promised a gain, the best other state lies 4.5 meV per Np higher. The list leaves out further states, from +9.0 up.", "The ground state's Fermi level lies about 0.2 eV below a gap of about 0.8 eV, with 1 hole between them for every 11 atoms. It is a half-metal, with its gap in the minority spin. r²SCAN puts the filled 5f levels of neptunium too high and the empty ones too low, which can close a gap, and then makes its magnetic order and spin polarisation unreliable. Such salts are usually insulators, so the real crystal may well have a gap."]}}